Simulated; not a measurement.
{"formula": "CuIn2AsSe2", "space_group": "I-4m2", "property": "surface energy and work function", "of": {"face": "(1 0 3)", "terminations": ["half a plane of CuIn2, with Se at 2.41 Å beneath it as cut", "half a plane of CuIn2, with Se at 0.71 Å beneath it as cut"]}, "method": {"name": "r²SCAN+rVV10 on a slab", "program": "dft", "known_error": "In our r²SCAN tests, work functions were 0.2 eV too low on average and up to 0.7 (37 faces of 16 crystals), and five elements' mean surface energies within 21% of measurement; compounds' are untested."}, "notes": ["The surface stress is rough: in our test on one face of a metal, it went from 0.8 to 1.9 N/m with the mesh and the thickness.", "The cut leaves half of one plane on each side, and a face that ends in a whole plane can have very different values.", "The cut breaks 4.4 Cu–Se (2.42 Å), 4.4 In–As (2.61 Å) and 4.4 In–Se (2.63 Å) bonds per nm², for the two new faces together.", "The slab's two sides differ, so its energy and stress are their means, and any pair of numbers is in the order of the terminations.", "The slab is bare and stoichiometric. A learned potential (PET-OMat) chose its cut and starting positions, from which r²SCAN+rVV10 relaxed it, with its middle held. A reconstruction may have been missed, and no other thickness was tried.", "The remaining notes are on the crystal's structure and ground state.", "r²SCAN+rVV10 puts Cu's and Ag's filled d levels too high, so such a compound's gap is typically 0.6 to 1.1 eV too narrow, and can close."], "caution": "Some of these results are doubtful; see the notes after them.", "structure": {"cell": {"a": 4.189, "c": 17.451}, "sites": [["Cu", "2a", 0, 0, 0], ["In", "4e", 0, 0, 0.3391], ["As", "2c", 0, 0.5, 0.25], ["Se", "4f", 0, 0.5, 0.57]], "relaxed_in": "r²SCAN+rVV10", "starting_structure": "a calculated one from the Materials Project", "slab": {"atoms": 60, "thickness_A": 17.0, "surface_cell": {"a": 8.38, "b": 10.95, "gamma": 101.0}}}, "values": {"mean_surface_energy_J_per_m2": 0.85, "work_function_eV": [4.44, 5.05], "mean_tensile_surface_stress_averaged_over_directions_N_per_m": 1.0, "outer_atoms_move_out_from_slab_middle_A": [{"In": -0.68, "Cu": -0.58}, {"In": -0.78, "Cu": -0.82}]}, "ground_state": {"method": "r²SCAN+rVV10", "program": "dft", "energy_above_hull_meV_per_atom": 9, "magnetic_order": "none"}, "notes_on_the_results": {"notes": ["Relaxing forms new As–Se bonds of 2.46 Å.", "It moves In atoms by up to 2.5 Å, so the values are of a face that has rearranged, and may no longer end as it was cut.", "Another cut of this face gives 0.83 J/m², as the mean of its two sides."]}, "run_times": {"this_property": ["The learned potential PET-OMat, first guess at the structure, which DFT may not use (6 atoms): 13 s on 4 vCPUs (AMD EPYC).", "The learned potential PET-OMat, screening and relaxations of candidate slabs, 3 runs (at most 112 atoms): from 2.0 min (1 face) to 3.7 min (13 faces) on 16 vCPUs (AMD EPYC), summing to 8.0 min.", "r²SCAN+rVV10 relaxation in a fixed cell (24 atoms, 49 k-points, cell with vacuum, 4 steps): 32 s on 16 vCPUs (AMD EPYC).", "r²SCAN+rVV10 single point, 2 runs: 80 s (24 atoms, 100 k-points, cell with vacuum) and 2.0 min (12 atoms, 800 k-points) on 4 vCPUs (AMD EPYC 9R45).", "r²SCAN+rVV10 single point with band energies (24 atoms, 100 k-points, bands at 17 k-points, cell with vacuum): 1.8 min on 4 vCPUs (Intel Xeon 6975P-C).", "r²SCAN+rVV10 relaxation in a fixed cell, 4 runs (cell with vacuum): from 1.7 min (24 atoms, 36 k-points, 5 steps) to 15 min (60 atoms, 20 k-points, 10 steps) on 16 vCPUs (Intel Xeon), summing to 21 min.", "r²SCAN+rVV10 single point, 5 runs: from 1.7 min (12 atoms, 700 k-points) to 6.7 min (60 atoms, 35 k-points, cell with vacuum) on 16 vCPUs (Intel Xeon), summing to 15 min.", "r²SCAN+rVV10 single point, 2 runs (6 atoms): 5.2 min (1,300 k-points) and 5.5 min (1,248 k-points) on 4 vCPUs (Intel Xeon).", "Together these used 13 vCPU-hours.", "These runs were for 5 cuts of its faces together."]}}